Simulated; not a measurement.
{"formula": "Mn3B4", "space_group": "Immm", "property": "pair of antisites", "of": {"defect": "B and Mn on each other's sites", "charge": 0}, "method": {"name": "r²SCAN supercell, relaxed in a fixed cell", "program": "dft", "known_error": "It wasn't checked against measurement; in seven tests a larger cell changed it by up to 0.34 eV, and may change it by more where the two atoms aren't neighbours or leave their sites."}, "notes": ["Those differ slightly, which adds to the error of any difference between the runs, and can by itself fail a check.", "Two nearby atoms of unlike elements, from among B and Mn, were exchanged in a ferromagnetic supercell of 91 atoms that repeats every 9.9 Å, and all atoms were relaxed in the fixed cell.", "An element's sites are numbered in the order in which the structure lists them.", "The remaining notes are on the crystal's structure and ground state.", "r²SCAN can give a metal moments that are too large, or that the real one lacks, and can choose the wrong order."], "structure": {"cell": {"a": 2.943, "b": 3.004, "c": 12.876}, "sites": [["Mn", "2a", 0, 0, 0], ["Mn", "4j", 0.5, 0, 0.1873], ["B", "4i", 0, 0, 0.4334], ["B", "4j", 0.5, 0, 0.3585]], "relaxed_in": "r²SCAN", "starting_structure": "a measured one from the Crystallography Open Database"}, "values": {"energy_to_exchange_two_nearby_atoms_eV": 5.63}, "ground_state": {"method": "r²SCAN", "program": "dft", "energy_above_hull_meV_per_atom": 20, "magnetic_order": "ferromagnetic"}, "notes_on_the_results": {"notes": ["The cheapest pair that stays exchanged is B1–Mn2 (3.60 Å), whose exchange takes 5.63 eV.", "The mean distance to the atoms that were nearest to each site goes from 1.74 to 2.23 Å with Mn on B1's site (3 B) and from 2.18 to 2.18 Å with B on Mn2's site (7 B, which end at 1.69 to 2.89 Å). The distances that shorten by 0.4 Å or more, to under 3.6 Å, are 2 B–Mn from 2.65 to 2.16 Å, 2 B–Mn from 3.06 to 2.23 Å, 1 B–B from 2.16 to 1.69 Å, 1 Mn–Mn from 3.60 to 2.81 Å, 1 B–Mn from 3.00 to 2.38 Å, 2 B–Mn from 3.49 to 2.39 Å and 9 more, which may include new bonds. Besides, 2 B and 1 Mn move by 0.7 to 1.4 Å.", "The exchanged atoms' moments: Mn +2.2 μB, against +2.3 on its own site. Each is counted in a sphere whose size follows the atom's shortest bond, so part of a change can come from that. It changes the crystal's net moment by −1.03 μB.", "A learned potential (PET-OMat) gave DFT its first guesses, and found no other low minimum by pushing the atoms around this pair, leaving aside any in which it goes back. Also relaxed: B1–Mn2 (3.65 Å), 0.50 eV higher; B2–Mn2 (2.20 Å), 0.63 eV higher. Part of that comparison is only on the relaxation's coarser k-points. B1–Mn2 (2.16 Å), B2–Mn2 (2.18 Å), B1–Mn1 (2.27 Å) and B2–Mn1 (2.36 Å) don't count, since on relaxing one of the two atoms goes back to its own site. Further pairs were relaxed only with that potential, which puts B2–Mn1 (3.77 Å), B2–Mn2 (3.73 Å), B2–Mn2 (3.68 Å) and 3 more higher, though it can misrank them."]}, "run_times": {"this_property": ["The learned potential PET-OMat, relaxations of a supercell with an antisite pair, 2 runs (91 atoms): 38 s (5 defect positions) and 1.8 min (8 defect positions) on 16 vCPUs.", "r²SCAN relaxation in a fixed cell, 9 runs (91 atoms, 3×3×3 k-mesh, spin-polarised): from 2.4 min (4 steps) to 12 min (14 steps) on 16 vCPUs (AMD EPYC), summing to 51 min.", "r²SCAN single point, 10 runs (spin-polarised): from 43 s (7 atoms, 2,496 k-points) to 14 min (91 atoms, 192 k-points) on 16 vCPUs (AMD EPYC), summing to 40 min.", "r²SCAN single point (7 atoms, 351 k-points, spin-polarised): 21 s on 4 vCPUs (AMD EPYC).", "r²SCAN relaxation in a fixed cell, 2 runs (91 atoms, 3×3×3 k-mesh, spin-polarised): 1.9 h (15 steps) and 2.0 h (17 steps) on 16 vCPUs (AMD EPYC).", "Together these used 88 vCPU-hours.", "Its runs, timed or not, include those on the perfect crystal."]}}